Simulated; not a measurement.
{"formula": "AgGaAl4S8", "space_group": "P-42m", "property": "band gap", "method": {"name": "HSE06, without phonons or spin–orbit coupling, but for the values that name the coupling", "program": "dft", "known_error": "In our tests on 80 compounds of Cu or Ag, HSE06 missed the measured gap by 0.35 eV on average, and was usually too narrow."}, "structure": {"cell": {"a": 5.198, "c": 11.248}, "sites": [["Ag", "1a", 0, 0, 0], ["Ga", "1b", 0.5, 0.5, 0.5], ["Al", "4m", 0, 0.5, 0.2605], ["S", "4n", 0.2408, 0.2408, 0.387], ["S", "4n", 0.2596, 0.2596, 0.8502]], "relaxed_in": "r²SCAN", "starting_structure": "a calculated one, made by putting other elements into a structure from the Materials Project or the Crystallography Open Database and relaxing it with the learned potential PET-OMat"}, "values": {"band_gap_eV": 3.01, "gap_type": "indirect", "valence_top_at": "M", "conduction_bottom_at": "Γ", "least_direct_gap_eV": 3.24, "least_direct_gap_at": "M", "band_gap_with_spin_orbit_eV": 2.99}, "ground_state": {"method": "r²SCAN", "program": "dft", "energy_above_hull_meV_per_atom": 16, "band_gap_eV": 2.32, "magnetic_order": "none"}, "notes_on_the_results": {"notes": ["The gap with spin–orbit coupling is HSE06's, less the 0.02 eV that the coupling takes from the gap in r²SCAN on this structure."]}, "run_times": {"this_property": ["HSE06 single point (14 atoms, 36 k-points): 41 s on 16 vCPUs (AMD EPYC).", "r²SCAN+SOC single point with band energies (14 atoms, 32 k-points, with a search for the band edges): 2.5 min on 16 vCPUs (Intel Xeon).", "Together these used 51 vCPU-minutes.", "Of these, the runs added for a study of the band edges with spin–orbit coupling used 40 vCPU-minutes."]}}